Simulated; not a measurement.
{"fragment": "CH3CH2CH2CH3", "formula": "C4H10", "face": "θ-CuAl₂(001)", "about": "Part of a network of reactions for the thermal atomic layer deposition of CuAl2 on itself. The slab was cut from the crystal at rev-vdW-DF2's lattice (a = 6.044, c = 4.870 Å), and is 7.1 Å thick, with its lowest 55% of atoms held and Al outermost. In rev-vdW-DF2 it had the lowest surface energy of 29 endings of 9 low-index faces that aren't polar, each in its smallest cell, at chemical potentials midway between those of the film's equilibria with its two neighbouring solids. In rev-vdW-DF2's tests of this slab with Cl, CO and an adatom, a finer k-mesh than the energies' moved an energy of adsorption by up to 0.07 eV (5.8%), a wider cell (where the site was the same) by 0.02 eV (1.8%), and more held layers by 0.10 eV (8.0%), where the percentages are of those energies' mean size. The film is taken to be this form of the crystal, though it may grow in another, or be amorphous.", "method": "Plane-wave PAW DFT. rev-vdW-DF2 made the structures and vibrations, from starts that learned potentials proposed, and r²SCAN+rVV10, optB88-vdW and RPBE are single points on those structures. optB88-vdW is close kin to rev-vdW-DF2, so their agreement shows little, and RPBE has no dispersion, so it binds large fragments too weakly. A star marks what is adsorbed. Each fragment is alone in its cell on a clean face, where a film that grows is crowded and rough. Energies are electronic, with no zero-point energy unless they say so. The slab is Al64Cu24, with its lowest 48 atoms held, in a cell of 1.46 nm² by 25 Å, with a dipole correction. Its k-mesh is 3×3 for structures and 3×3 for energies, which are extrapolated from a Gaussian smearing of 0.2 eV. Each energy had a search for lower electronic states. rev-vdW-DF2's also tested for a magnet, and the other methods have spin only where it found one. Free molecules and solids were relaxed in rev-vdW-DF2 too, in cells and meshes of their own, and each method has one cutoff for them and the slab. Atoms count as bonded within 1.22 times the sum of their covalent radii plus 0.1 Å, and hollows of different stacking aren't told apart. Wavenumbers are with the slab held still, so by the reduced mass the stretch of a bond to one of its atoms is too low, by up to about half where that atom is much the lighter.", "search": "The learned potential PET-MAD relaxed 112 starts, which were made by docking it at random sites. It then tried 64 changes to the lowest. Another learned potential relaxed 144 more starts. DFT relaxed 5 of the proposed structures.", "known_errors": ["Against 9 binding energies of H, O and small molecules on Ru, Rh and Ir, derived from measurements, the mean absolute error was 0.33 eV (29% of the mean size) in rev-vdW-DF2, 0.49 (43%) in r²SCAN+rVV10, 0.33 (29%) in optB88-vdW and 0.29 (25%) in RPBE. In rev-vdW-DF2, all of them were too strong. RPBE's error is mostly that of NH₃ and two alkanes, which it binds too weakly or not at all. In rev-vdW-DF2, 7 differences between them of over 0.2 eV (0.61 on average) were 25% off, and 100% had the right sign. So rev-vdW-DF2 missed our pass mark (0.2 eV and 25%, with differences under 50% off and 85% right in sign). Trends between faces are barely tested. No measured case had a halogen, a precursor or a large ligand, or was on Mo or a compound.", "A random 75 early fragments were searched again, about three times as hard and from another seed. In rev-vdW-DF2 that found a state over 0.1 eV lower (3% of a mean formation energy) in 6 of them, by at most 0.8 eV. The larger ones among them had had about 50 to 65 starts on PET-MAD, where later ones have 112."], "adsorption_energy_eV": {"reaction": "CH3CH2CH2CH3(g) → CH3CH2CH2CH3*", "rev-vdW-DF2": -0.36, "r²SCAN+rVV10": -0.35, "optB88-vdW": -0.44, "RPBE": 0.16, "range": "0.60 eV, 183% of their mean size (0.09 eV without RPBE)", "signs": "differ, but only by RPBE's"}, "formation_energy_eV": {"reaction": "4 CH4(g) → CH3CH2CH2CH3* + 3 H2(g)", "rev-vdW-DF2": 1.6, "r²SCAN+rVV10": 1.86, "optB88-vdW": 1.52, "RPBE": 2.54, "range": "1.02 eV, 54% of their mean size (0.34 eV without RPBE)", "signs": "agree"}, "desorption": {"about": "Whole, by detailed balance with an ideal gas, assuming that every collision sticks with no barrier, on 15 sites a nm². It may react sooner. The adsorbate's atoms vibrate harmonically on a rigid slab, with imaginary modes and those under 50 cm⁻¹ raised to that, which understates the entropy of what is loosely bound.", "°C": [200, 300, 400], "rev-vdW-DF2_zero_point_change_on_adsorbing_eV": 0.0, "free_energy_of_adsorption_at_10_Pa_eV": {"rev-vdW-DF2": [0.75, 0.97, 1.19], "r²SCAN+rVV10": [0.76, 0.98, 1.19], "optB88-vdW": [0.67, 0.89, 1.11]}, "log10_rate_constant_per_s": {"rev-vdW-DF2": [12.0, 12.5, 12.8], "r²SCAN+rVV10": [12.1, 12.6, 12.9], "optB88-vdW": [11.1, 11.8, 12.2], "range": [1.0, 0.8, 0.7]}, "unbound_at_this_structure_or_too_weakly_bound_for_a_rate_in": ["RPBE"]}, "in_rev-vdW-DF2": {"bonded": "no bond to the slab", "bonds_to_the_slab_Å": "none, and the nearest contact is 2.71 Å", "own_bonds_Å": {"C1–C5": 1.52, "C5–C8": 1.53, "C8–C11": 1.53}, "bader_charge_e": -0.08, "bader_charges_e": {"C1": 0.02, "C5": 0.05, "C8": 0.06, "C11": 0.02}, "work_function_eV": {"clean": 4.06, "with_it": 3.94}, "largest_move_of_a_slab_atom_Å": 0.05, "wavenumbers_cm-1": "17i 27 34 55 68 88 143 222 256 259 418 699 780 825 927 951 1000 1047 1135 1159 1238 1273 1279 1338 1356 1359 1416 1430 1440 1443 1446 1451 2828 2892 2914 2916 2926 2939 2979 2981 2998 3000", "structure_Å": "C1 0.00 0.00 3.67; H2 -1.04 0.31 3.47; H3 0.65 0.54 2.96; H4 0.26 0.34 4.69; C5 0.18 -1.51 3.54; H6 -0.50 -2.04 4.23; H7 -0.14 -1.83 2.52; C8 1.62 -1.97 3.77; H9 1.95 -1.64 4.77; H10 2.28 -1.46 3.05; C11 1.78 -3.49 3.64; H12 1.16 -4.02 4.38; H13 1.48 -3.83 2.64; H14 2.82 -3.80 3.80"}, "run_times": ["a search for a fragment's poses with the learned potential PET-MAD (102 atoms): 407 s on 16 vCPUs (AMD EPYC).", "relaxations with a learned potential, and not DFT (102 atoms): 22 s on one shared H100.", "rev-vdW-DF2 relaxation of a slab, 6 runs (88 to 102 atoms): 45 to 395 s each on 16 vCPUs (AMD EPYC).", "rev-vdW-DF2 single point on a slab, with a search for lower electronic states, 3 runs (88 to 102 atoms): 29 to 243 s each on 16 vCPUs (AMD EPYC).", "r²SCAN+rVV10 single point on a slab, with a search for lower electronic states, 2 runs (88 to 102 atoms): 112 to 123 s each on 16 vCPUs (AMD EPYC).", "optB88-vdW single point on a slab, with a search for lower electronic states, 2 runs (88 to 102 atoms): 32 to 55 s each on 16 vCPUs (AMD EPYC).", "RPBE single point on a slab, with a search for lower electronic states, 2 runs (88 to 102 atoms): 34 to 35 s each on 16 vCPUs (AMD EPYC).", "rev-vdW-DF2 force constants of an adsorbate by finite differences in the DFT code, 3 runs (102 atoms): 623 to 736 s each on 16 vCPUs (AMD EPYC)."]}